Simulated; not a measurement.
{"formula": "KVCl3", "space_group": "P6_3/mmc", "property": "altermagnetism and spin splitting", "method": {"name": "r²SCAN+U+rVV10 (U = 1 eV on V)", "program": "dft", "known_error": "Its classing of a given order agreed with a second analysis for all 137 antiferromagnets in our tests, so it is as sure as the calculated order and structure."}, "notes": ["These values belong to the calculated collinear order, which may well not be the real one, and another order would have others.", "The remaining notes are on the crystal's structure and ground state.", "In our tests on five chlorides and bromides, the gap in r²SCAN with a U was up to 1.5 eV too narrow.", "r²SCAN+U+rVV10 can choose the wrong magnetic order, or give one to a crystal that really has none."], "caution": "The crystal's structure or ground state is in some doubt; see the notes after the results.", "values": {"is_altermagnet": false, "largest_spin_moment_within_a_sphere_μB": 2.42, "best_other_order_less_best_altermagnet_meV_per_magnetic_atom": -0.8}, "structure": {"cell": {"a": 6.886, "c": 5.927}, "sites": [["K", "2c", "1/3", "2/3", 0.25], ["V", "2a", 0, 0, 0], ["Cl", "6h", 0.8339, 0.6678, 0.25]], "relaxed_in": "r²SCAN+U+rVV10 (U = 1 eV on V)", "starting_structure": "a calculated one from the Materials Project"}, "ground_state": {"method": "r²SCAN+U+rVV10", "program": "dft", "energy_above_hull_meV_per_atom": 11, "magnetic_order": "antiferromagnetic"}, "notes_on_the_results": {"notes": ["In the calculated order, spins are opposed in all of the V–V pairs at 2.96 Å. The real crystal's pattern can be another.", "It isn't an altermagnet, since a translation takes one spin's atoms to the other's, which makes the two spins' bands the same at every k-point. Of the orders that were searched, the best altermagnet lies 0.8 meV per V higher. That compares the best order of each sort on the structure and k-points of the search's rougher runs, and so leaves out what each gains by relaxing. The two oppose about the same shares of the near pairs of spins, so a list of orders by those shares may show them as one.", "The remaining notes are on the crystal's structure and ground state.", "The crystal lies 11 meV per atom above another structure of this formula, one built by analogy with a form of KMnCl₃, in space group Pnma."]}}